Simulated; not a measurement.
{"formula": "Ba3AlN3", "space_group": "P6_3/m", "property": "refractive index and optical absorption", "method": {"name": "r²SCAN by independent particles, moved to HSE06's gap, without excitons, local fields, phonons or spin–orbit coupling", "program": "dft", "known_error": "In our tests on 54 crystals with direct gaps over 1.2 eV, it missed the refractive index measured below the gap by 3% on average, while Abbe numbers were about a quarter too high, and absorption near the edge was often only half the measured."}, "notes": ["The onsets share the error of HSE06's gap. In our tests on 150 semiconductors to which it gave 1 to 4 eV, HSE06 missed the measured gap by 0.3 eV on average, and was up to about 1 eV too narrow in ionic ones."], "values": {"refractive_index_at_long_wavelengths": 2.47, "electronic_permittivity": 6.12, "refractive_index_at_589_nm": 2.85, "refractive_index_at_589_nm_by_polarisation": {"across c": 3.04, "along c": 2.45}, "birefringence_at_long_wavelengths": 0.318, "birefringence_at_589_nm": 0.59, "abbe_number": null, "onset_of_direct_absorption_at_1_per_μm_eV": 1.6, "onset_above_band_gap_eV": 0.49, "onset_of_direct_absorption_at_10_per_μm_eV": 2.09, "direct_absorption_at_589_nm_per_μm": 10, "efficiency_of_an_ideal_solar_cell_0.5_μm_thick_by_direct_absorption_percent": 19.3}, "structure": {"cell": {"a": 8.16, "c": 5.632}, "sites": [["Ba", "6h", 0.3623, 0.0647, 0.25], ["Al", "2c", "1/3", "2/3", 0.25], ["N", "6h", 0.1211, 0.6915, 0.25]], "relaxed_in": "r²SCAN", "starting_structure": "a calculated one from the Materials Project"}, "ground_state": {"method": "r²SCAN", "program": "dft", "energy_above_hull_meV_per_atom": 79, "magnetic_order": "none"}, "notes_on_the_results": {"notes": ["Every transition is moved up by 0.56 eV, which makes the least direct gap 1.21 eV, as in HSE06. The band gap in HSE06 is 1.11 eV, and without phonons nothing is absorbed between the two.", "The transition across r²SCAN's least direct gap, at Γ, is forbidden or nearly so: its Kane energy 2|p|²/m is under 0.01 eV. The first transition at that point whose mean Kane energy is 1 eV or more lies 0.41 eV higher.", "Direct absorption that is under 1 per μm, but can still matter in a thick piece, begins at the least direct gap of 1.21 eV.", "Some polarisation reaches 1 per μm at 1.59 eV, and at 1.78 eV all of them do, a spread of 0.19 eV. By axis, it is first reached at 1.59 eV across c and 1.78 eV along c.", "Up to 8 eV, the mean ε₂, smoothed by 0.1 eV, has peaks of 2.9 at 2.2 eV, 6.8 at 3.4 eV, 5.1 at 4.5 eV and 5.3 at 6.3 eV.", "Light of 589 nm lies above the direct gap, so the index there is the real part of a complex one, which we haven't tested and which can change fast with the wavelength. The mean index doesn't rise from 656 nm to 486, where it is 2.84 and 2.60, so it has no Abbe number.", "Sunlight (AM1.5G) offers 43.9 mA/cm² above the band gap of 1.11 eV, of which a film 500 nm thick on a mirror, with no reflection at its front, absorbs 25.9 by direct transitions. With only the radiative loss of a perfect absorber with that gap, a film's efficiency would be 19.3%.", "The remaining notes are on the crystal's structure and ground state.", "Another structure of this formula, one built by analogy with a form of Ca₃AlN₃, in space group P2_1/c, lies 22 meV per atom below the crystal.", "At its size, the gap in r²SCAN is typically 20 to 40% too narrow, by our tests, and can be under half the real one."]}, "run_times": {"this_property": ["HSE06 single point with band energies (14 atoms, 80 k-points, bands at 3 k-points): 18 s on 16 vCPUs (AMD EPYC).", "r²SCAN single point with independent-particle optics (14 atoms, 175 k-points, 139 bands, k·p interpolation between the k-points): 61 s on 4 vCPUs (AMD EPYC).", "r²SCAN single point with independent-particle optics (14 atoms, 175 k-points, 1 k-point for the optics, 51 empty bands): 21 s on 4 vCPUs (AMD EPYC).", "Together these used 10 vCPU-minutes."]}}